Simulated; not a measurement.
{"formula": "SrAgSnTe3", "space_group": "P2_1/m", "property": "Bader charges", "method": {"name": "r²SCAN+rVV10, with Bader's analysis of the density", "program": "our DFT code", "known_error": "In our tests on over 100 crystals, our DFT code's and VASP's mean charges of an element differed by 0.01 e in the median, and by about 0.3 e at most, in perchlorates, where our DFT code's match a calculation with all the electrons."}, "notes": ["Sites are numbered by element in the order of the structure's list, and are given only where an element's atoms differ by 0.05 e or more.", "A Bader charge is not an oxidation state: in a salt it's usually smaller, and in an alloy it also counts how the atoms share the space.", "Our own script averages the atoms' charges, and gives any maximum of the density on a bond between two like atoms of a non-metal or metalloid to those atoms.", "Electrons between the atoms, as in an electride, count as an atom's unless the density has a maximum there.", "The values leave out spin–orbit coupling."], "values": {"mean_charges_e": {"Ag": 0.03, "Sr": 1.47, "Sn": 0.83, "Te": -0.77}, "charges_of_unlike_sites_e": {"Te1": -0.87, "Te2": -0.81, "Te3": -0.64}, "mean_basin_volumes_Å3": {"Ag": 20.8, "Sr": 20.5, "Sn": 22.8, "Te": 40.6}}, "structure": {"cell": {"a": 8.966, "b": 4.455, "c": 9.561, "beta": 103.2}, "sites": [["Ag", "2e", 0.07, 0.25, 0.0778], ["Sr", "2e", 0.1774, 0.25, 0.7498], ["Sn", "2e", 0.6617, 0.25, 0.6435], ["Te", "2e", 0.1091, 0.25, 0.3816], ["Te", "2e", 0.5681, 0.25, 0.321], ["Te", "2e", 0.7422, 0.25, 0.9707]], "relaxed_in": "r²SCAN+rVV10", "starting_structure": "a calculated one from the Alexandria database"}, "ground_state": {"method": "r²SCAN+rVV10", "program": "our DFT code", "energy_above_hull_meV_per_atom": 85, "magnetic_order": "none"}, "run_times": {"this_property": ["Our DFT code, r²SCAN+rVV10 single point with Bader charges (12 atoms, 252 k-points): 40 s on 16 vCPUs (Intel Xeon)."]}}